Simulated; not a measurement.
{"formula": "VMoIr6", "space_group": "P-6m2", "property": "Mössbauer parameters", "of": {"nucleus": "193Ir"}, "method": {"name": "r²SCAN", "program": "dft", "known_error": "These runs use's own PAW data, which differ from the ground state's."}, "notes": ["Spin–orbit coupling is left out, which can move the gradients at and beside Ir. In our tests it moved some heavy elements' by next to nothing, and Bi's in Bi₂Se₃ by over half."], "caution": "Some of these results are doubtful; see the notes after them.", "values": {"sites": {"Ir1": {"isomer_shift_mm_per_s": 0.62, "quadrupole_splitting_mm_per_s": -1.02, "Vzz_1e21_V_per_m2": -6.49, "asymmetry": 0.33, "Vzz_axis": "along c"}, "Ir2": {"isomer_shift_mm_per_s": 0.59, "quadrupole_splitting_mm_per_s": -0.73, "Vzz_1e21_V_per_m2": -4.67, "asymmetry": 0.34, "Vzz_axis": "along c"}}, "mean_isomer_shift_mm_per_s": 0.6}, "structure": {"cell": {"a": 5.464, "c": 4.359}, "sites": [["V", "1a", 0, 0, 0], ["Mo", "1d", "1/3", "2/3", 0.5], ["Ir", "3j", 0.5002, 0.4998, 0], ["Ir", "3k", 0.834, 0.166, 0.5]], "relaxed_in": "r²SCAN", "starting_structure": "a calculated one from the Open Quantum Materials Database"}, "ground_state": {"method": "r²SCAN", "program": "dft", "energy_above_hull_meV_per_atom": 0, "magnetic_order": "none"}, "notes_on_the_results": {"notes": ["The parameters are for atoms at rest. Velocities are for the γ ray of 73 keV. The splitting has the sign of eQVzz, for the ground level's tabulated quadrupole moment Q of +751 mb (Stone, IAEA, INDC(NDS)-0833, 2021). A site's number counts its element's sites in the structure's order.", "At Ir2, a coarser mesh of k-points changes the quadrupole splitting by 0.04 mm/s.", "By Löwdin's projections in the DFT code, Ir1's d orbitals hold 7.86 electrons, and dxy + dx²−y² − (dxz + dyz)/2 − dz² is +0.04, with z along the axis of Vzz; Ir2's d orbitals hold 7.87 electrons, and dxy + dx²−y² − (dxz + dyz)/2 − dz² is −0.01, with z along the axis of Vzz. These counts move charge from anions to cations, so they compare only between sites with like neighbours, and to about 0.03 electron. A positive imbalance makes Vzz more positive, but uneven p orbitals, which aren't counted, often outweigh it.", "The isomer shift is against Ir metal, from the density at the nucleus by a straight line that is fitted to the measured shifts of 7 sites. So few sites make the known error itself unsure, and five of them are complex ions, which we calculated in salts of our own choice."]}, "run_times": {"this_property": ["r²SCAN single point with electric field gradients (8 atoms, 4,275 k-points): 56 s on 4 vCPUs (Intel Xeon).", "r²SCAN single point with electric field gradients on a coarser k-mesh as a check (8 atoms, 2,160 k-points): 2.5 min on 4 vCPUs (Intel Xeon).", "r²SCAN single point (8 atoms, 972 k-points): 35 s on 4 vCPUs (AMD EPYC).", "Together these used 16 vCPU-minutes."]}}